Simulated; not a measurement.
{"formula": "Cs3Ca2NpS6", "space_group": "C2/m", "property": "effective masses", "method": {"name": "r²SCAN+rVV10 without spin–orbit coupling or phonons, as the bare bands' conductivity masses, averaged over each edge's carriers at 300 K", "program": "The DFT code and BoltzTraP2 26.3.1"}, "notes": ["A carrier's mass is the harmonic mean over directions.", "The distance to the next band is the least at one k-point, among the states within 0.1 eV of the edge.", "The masses are averaged over magnetic domains.", "A density-of-states mass is that of one band with both spins which would hold as many carriers.", "The moments are held in their order, which a real crystal may have lost at 300 K. Another order, even of nearly the same energy, can halve or double a heavy mass.", "In reality an actinide's 5f bands are much changed by spin–orbit coupling and by correlation, which are left out, so the figures for any edge that is made of them are only a rough guide.", "Coordinates of k are in the reciprocal axes of the conventional cell.", "The remaining notes are on the crystal's structure and ground state.", "A partly filled 5f shell has several states in r²SCAN, and a calculation can end in one that is up to 0.1 eV per atom above the lowest, with another gap and another ranking of the magnetic orders.", "The ground state's moments on neptunium are the spins alone, without the orbital moments that spin–orbit coupling brings. The real moments on neptunium, and their order, may be quite different, or they may vanish.", "r²SCAN puts the filled 5f levels of neptunium too high and the empty ones too low, so the real gap may be much wider than r²SCAN's.", "r²SCAN+rVV10 can choose the wrong magnetic order, or give one to a crystal that really has none."], "caution": "Some of these results are doubtful; see the notes after them.", "structure": {"cell": {"a": 7.109, "b": 12.33, "c": 8.315, "beta": 106.53}, "sites": [["Cs", "2a", 0, 0, 0], ["Cs", "4g", 0, 0.3253, 0], ["Ca", "4h", 0, 0.1658, 0.5], ["Np", "2d", 0, 0.5, 0.5], ["S", "4i", 0.2529, 0, 0.6863], ["S", "8j", 0.2151, 0.3446, 0.6813]], "relaxed_in": "r²SCAN+rVV10", "starting_structure": "a calculated one from the Alexandria database"}, "values": {"electron_mass_mₑ": 3.9, "electron_masses_by_direction_mₑ": {"at 19° from [10−1]": 2.4, "along b": 3.9, "at 10° from [101]": 12}, "electron_density_of_states_mass_mₑ": 3.4, "effective_density_of_conduction_states_at_300_K_per_cm3": 1.6e+20, "conduction_bottom_at": "zone-boundary point k = (0.5, 0.5, 0)", "distance_to_the_next_conduction_band_of_its_spin_eV": 0.07, "distance_to_the_conduction_bottom_of_the_other_spin_eV": 0.91, "hole_mass_mₑ": 7.8, "hole_masses_by_direction_mₑ": {"at 8° from [101]": 4.5, "along b": 12, "at 18° from [10−1]": 13}, "hole_density_of_states_mass_mₑ": 4.5, "effective_density_of_valence_states_at_300_K_per_cm3": 2.4e+20, "valence_top_at": "zone-boundary point k = (0.5, 0.5, −0.5)", "distance_to_the_next_valence_band_of_its_spin_eV": 0.06, "distance_to_the_valence_top_of_the_other_spin_eV": 0.58}, "ground_state": {"method": "r²SCAN+rVV10", "program": "dft", "energy_above_hull_meV_per_atom": 15, "magnetic_order": "ferromagnetic", "kind_of_order_is_decided_in_this_method": false}, "notes_on_the_results": {"notes": ["The gap of these bands, 0.83 eV, is well under HSE06's, 1.98, so their edges may be other states than the real ones, or have other shapes.", "The remaining notes are on the crystal's structure and ground state.", "The magnetic order is undecided, since the lowest states are too close to rank with confidence.", "The gap depends on the order: in r²SCAN+rVV10 and on the same k-points, another state, with opposed spins and no net moment, has a gap that is 0.08 eV wider.", "A distortion to a lower symmetry strains the crystal by up to 0.3% and shifts atoms by up to 0.01 Å, which is averaged out in the structure that is given."], "on_the_method": {"known_error": "We have no test on magnets or on bands as narrow as its electrons' and holes', whose masses depend strongly on the functional, and whose real carriers often hop as small polarons."}}, "run_times": {"this_property": ["r²SCAN+rVV10 single point with band energies, 6 runs (12 atoms, 140 k-points, spin-polarised): from 55 s (bands at 235 k-points) to 2.7 min (bands at 300 k-points) on 16 vCPUs, summing to 8.8 min.", "BoltzTraP2, band interpolation and Boltzmann transport (12 atoms, 6 bands, 581 irreducible k-points): 11 s on 4 vCPUs (AMD EPYC).", "Together these used 2.4 vCPU-hours."]}}